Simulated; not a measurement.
{"formula": "Zr(HPO3)2", "space_group": "P-3", "property": "spin–orbit splittings at the band edges", "method": {"name": "r²SCAN with spin–orbit coupling", "program": "dft", "known_error": "In our tests on 11 semiconductors with no atom heavier than tellurium, r²SCAN's split-off energies were typically 5% under the measured ones (in Carrier and Wei, arXiv:cond-mat/0403409), while its gaps are usually too narrow, and its spin splittings have had only one test against measurement (Sakano et al., arXiv:1205.3005)."}, "notes": ["The bands, and so the gap, were made self-consistent with spin–orbit coupling, with no atom moved.", "The crystal has an inversion, which with time reversal keeps every level twofold, so no band's spins are split.", "Coordinates of k are in the reciprocal axes of the conventional cell.", "The remaining notes are on the crystal's structure and ground state.", "The gap in r²SCAN+rVV10 is typically 20 to 30% too narrow, by our tests."], "structure": {"cell": {"a": 5.433, "c": 5.295}, "sites": [["Zr", "1a", 0, 0, 0], ["H", "2d", "1/3", "2/3", 0.4294], ["P", "2d", "1/3", "2/3", 0.6927], ["O", "6g", 0.1452, 0.3597, 0.7771]], "relaxed_in": "r²SCAN+rVV10", "starting_structure": "a calculated one from the Materials Project"}, "values": {"r²SCAN_gap_without_the_coupling_eV": 5.03, "r²SCAN_gap_with_the_coupling_eV": 5.03, "valence_top_at": "near k = (0, 0, 0.12)", "conduction_bottom_at": "Γ", "valence_spin_splitting_meV": 0, "valence_spin_splitting_coefficient_α_eV_Å": 0, "conduction_spin_splitting_meV": 0, "conduction_spin_splitting_coefficient_α_eV_Å": 0}, "ground_state": {"method": "r²SCAN+rVV10", "program": "dft", "energy_above_hull_meV_per_atom": 0, "magnetic_order": "none"}, "notes_on_the_results": {"notes": ["Without the coupling, neither edge is a threefold level that lies clear of the other bands, so no split-off energy is given."]}, "run_times": {"this_property": ["r²SCAN single point, 2 runs (11 atoms): 6 s (81 k-points) and 8 s (324 k-points) on 4 vCPUs (AMD EPYC).", "r²SCAN single point with band energies, 2 runs (11 atoms, 81 k-points): 7 s (bands at 13 k-points) and 11 s (bands at 90 k-points) on 4 vCPUs (AMD EPYC).", "r²SCAN+SOC single point with band energies (11 atoms, 81 k-points, with a search for the band edges over many further k-points): 8 s on 16 vCPUs (AMD EPYC).", "Together these used 4.3 vCPU-minutes."]}}